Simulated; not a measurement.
{"material": "amorphous Al₄₀Hf₃₆Ta₂₄ oxide", "nominal_atomic_percent": {"Al": 13.7, "Hf": 12.33, "O": 65.75, "Ta": 8.22}, "how_its_cells_were_made": "The learned potential PET-MAD-S 1.6 cooled 6 melts of about 100 atoms (starting temperature 4100 to 4500 K) at 90 to 99 K/ps, with its pressure corrected to DFT's, to 45% of their starting temperature, and then to 300 K in a few ps. VASP, in r²SCAN+rVV10 without spin, then relaxed each glass's atoms and volume at 0 K. Springs kept the hot anions from pairing. So fast a quench leaves more disorder than a real glass has, and the composition may really crystallise or unmix.", "cell": "Number 2 of 6. One cell's values scatter about the glass's.", "atoms_in_the_cell": {"Al": 14, "Hf": 13, "O": 67, "Ta": 8}, "structure": {"method": "A learned potential's quench, last relaxed in r²SCAN+rVV10 by our DFT code.", "cubic_cell_side_angstrom": 10.652, "positions_angstrom": {"Al": [[7.45, 3.08, 2.22], [4.96, 3.9, 4.39], [8.4, 5.7, 7.38], [9.81, 1.85, 3.61], [7.83, 0.07, 3.03], [2.7, 9.1, 3.08], [0.21, 6.67, 5.13], [4.37, 7.95, 7.97], [5.89, 2.07, 10.1], [5.84, 8.86, 2.61], [5.52, 6.87, 10.64], [6.04, 9.77, 0.0], [7.52, 4.58, 10.14], [4.1, 2.22, 6.98]], "Hf": [[2.59, 4.89, 6.57], [3.67, 0.14, 9.07], [2.83, 10.29, 5.93], [10.17, 4.84, 1.88], [3.99, 4.71, 9.52], [8.8, 7.56, 9.96], [8.98, 0.38, 9.29], [9.93, 9.59, 5.81], [3.87, 6.8, 4.53], [0.26, 4.52, 9.06], [1.42, 2.28, 0.52], [1.5, 7.54, 8.17], [8.15, 4.49, 4.89]], "O": [[1.29, 9.43, 2.07], [9.85, 1.57, 7.81], [9.32, 9.6, 7.81], [1.12, 5.92, 1.07], [8.01, 8.81, 5.7], [2.86, 8.64, 4.8], [4.91, 9.2, 9.29], [1.23, 2.69, 9.02], [3.17, 6.91, 7.03], [0.64, 4.01, 7.05], [7.97, 7.26, 8.06], [5.91, 3.88, 9.82], [2.6, 1.2, 7.56], [0.58, 1.71, 2.44], [8.4, 1.6, 2.41], [7.76, 8.92, 2.93], [10.64, 3.73, 0.25], [5.48, 2.85, 5.96], [0.85, 0.12, 6.28], [6.6, 3.81, 3.65], [8.79, 4.69, 8.86], [7.52, 1.51, 9.87], [0.47, 7.92, 6.54], [8.19, 4.19, 1.06], [9.24, 0.2, 4.28], [2.87, 7.26, 2.68], [9.21, 6.79, 1.27], [4.9, 1.66, 8.6], [2.02, 5.55, 8.69], [10.5, 0.86, 10.56], [4.56, 0.56, 6.16], [7.47, 9.35, 9.58], [3.73, 3.75, 7.85], [7.18, 4.89, 6.51], [2.22, 0.44, 10.38], [10.42, 6.7, 9.08], [4.39, 5.13, 5.61], [1.66, 3.94, 2.64], [2.39, 0.38, 4.06], [8.1, 2.41, 5.44], [4.03, 5.03, 3.27], [9.54, 5.76, 6.01], [1.8, 5.93, 5.06], [4.89, 0.6, 0.12], [2.84, 3.87, 0.27], [5.77, 8.26, 0.94], [2.95, 9.21, 7.76], [4.76, 6.59, 9.06], [10.2, 8.24, 4.3], [7.75, 6.21, 3.77], [3.01, 1.63, 1.79], [7.09, 0.28, 7.21], [7.16, 6.31, 10.36], [2.71, 2.88, 5.65], [6.34, 0.62, 3.98], [0.45, 2.26, 4.91], [4.3, 5.84, 0.7], [9.7, 9.21, 0.01], [5.95, 2.44, 1.39], [5.6, 8.34, 6.82], [9.36, 3.63, 3.36], [4.25, 9.86, 2.58], [1.66, 8.55, 9.91], [6.49, 10.47, 1.71], [5.39, 7.74, 3.84], [4.24, 2.38, 3.67], [10.36, 6.04, 3.48]], "Ta": [[2.77, 5.46, 1.83], [2.09, 2.24, 3.74], [0.83, 2.04, 7.09], [6.6, 1.37, 5.72], [0.84, 9.81, 0.35], [7.27, 8.97, 7.34], [4.8, 1.11, 2.25], [8.91, 7.39, 3.08]]}}, "density": {"method": "The volume that VASP's r²SCAN+rVV10 gave after the learned potential's quench.", "known_error": "It was 4% from the measured density (root mean square) in 45 oxide glasses and dense films.", "g_per_cm3": 7.17}, "thermal_conductivity": {"method": "Calculated by the harmonic theory of Allen and Feldman, in r²SCAN+rVV10 without spin, by our plane-wave PAW DFT code. That relaxed the cell's atoms again at its volume, to 0.003 eV/Å, and found its force constants by perturbation theory, at 500 eV and Γ. They were interpolated to 4×4×4 wavevectors, with the long-ranged forces of the Born charges. A mode's diffusivity sums its couplings to the others by the heat flux, and we gave that sum's delta function a Gaussian's standard deviation of 1.3 meV, which is four spacings of the lower half of the modes. The modes have Bose–Einstein statistics, and the structure is frozen at every temperature. Anharmonicity, the long free paths of sound waves, any electrons' heat and a film's interfaces are left out.", "known_error": "It usually reads low, and it failed its check on films. For about 55 bulk oxide glasses at room temperature, it gave a median 0.8 of the measured value, and 0.65 to 1.1 for eight in ten. About a quarter of those were measured as diffusivities, which we multiplied by our own heat capacities. For 19 oxide and nitride films the median was 0.8 too, but that range was 0.5 to 1.6, and it predicted the changes between one laboratory's films no better than assuming none. In–Zn and In–Ga–Zn oxides read 0.45 to 0.75, and no oxide of Hf or Zr could be checked. Other temperatures are nearly unchecked, and the cold values can be much lower still, as Si₃N₄'s was at 100 K.", "at_300_k_w_per_m_k": 0.844, "along_x_y_and_z_at_300_k_w_per_m_k": [0.825, 0.874, 0.833], "by_temperature_w_per_m_k": {"100 K": 0.365, "150 K": 0.532, "200 K": 0.665, "250 K": 0.768, "300 K": 0.844, "400 K": 0.944, "500 K": 1.0, "600 K": 1.04}}, "dielectric_response": {"method": "Perturbation theory in r²SCAN+rVV10 by our DFT code, on a shifted 2×2×2 mesh, with the ions' part from the harmonic modes at Γ. One soft mode can dominate that part in a cell.", "known_error": "These weren't themselves checked against measurements. In 356 oxide cells both constants were a median 2% above those of a method in VASP, whose static constant erred by about 25% against measured oxides. That one was 1.6 to 1.8 times too high for five of nine films with much La or Zr, and only 0.4 to 0.6 of the four highest measured constants, those of Nb₂O₅, SrTa₂O₆, LaLuO₃ and a bismuth borate.", "electronic_dielectric_constant": 3.86, "static_dielectric_constant": 18.3, "mean_born_charges_e": {"Al": 3.08, "Hf": 4.86, "O": -2.23, "Ta": 5.39}}, "run_times": ["r²SCAN+rVV10 relaxation, perturbation theory with a field and Allen–Feldman sums in our DFT code (102 atoms): 646 s on 16 vCPUs (AMD EPYC)."]}